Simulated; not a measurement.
{"formula": "Mn2ZrO6", "space_group": "C2/m", "property": "refractive index and optical absorption", "method": {"name": "r²SCAN+U by independent particles, moved to HSE06's gap, without excitons, local fields, phonons or spin–orbit coupling", "program": "dft", "known_error": "We have no test on magnets, and in our tests on 54 other crystals with direct gaps over 1.2 eV, it missed the refractive index measured below the gap by 3% on average."}, "notes": ["In a magnet one shift for all transitions is crude, and those within an ion's own shell, which colour many such crystals, are missing.", "The onsets share the error of HSE06's gap. In our tests on 44 magnetic insulators of 3d metals, HSE06 missed the measured gap, mostly an edge of absorption, by 0.7 eV on average, and was usually too wide.", "The remaining notes are on the crystal's structure and ground state.", "In our tests on oxides, the gap in r²SCAN with a U missed measured ones by 0.5 eV on average, and was about as often too wide as too narrow.", "r²SCAN+U can choose the wrong magnetic order, or give one to a crystal that really has none."], "structure": {"cell": {"a": 9.414, "b": 3.642, "c": 6.558, "beta": 119.42}, "sites": [["Mn", "4i", 0.174, 0, 0.5959], ["Zr", "2a", 0, 0, 0], ["O", "4i", 0.025, 0, 0.7009], ["O", "4i", 0.2844, 0, 0.4086], ["O", "4i", 0.3534, 0, 0.8885]], "relaxed_in": "r²SCAN+U (U = 1.7 eV on Mn)", "starting_structure": "a calculated one from the Alexandria database"}, "values": {"refractive_index_at_long_wavelengths": 2.48, "electronic_permittivity": 6.14, "refractive_index_at_589_nm": 2.68, "refractive_index_at_589_nm_by_polarisation": {"at 28° from c": 2.5, "at 57° from a": 2.66, "along b": 2.87}, "birefringence_at_long_wavelengths": 0.187, "birefringence_at_589_nm": 0.372, "abbe_number": null, "onset_of_direct_absorption_at_1_per_μm_eV": 2.58, "onset_above_band_gap_eV": 0.12, "onset_of_direct_absorption_at_10_per_μm_eV": 2.69, "direct_absorption_at_589_nm_per_μm": 0, "efficiency_of_an_ideal_solar_cell_0.5_μm_thick_by_direct_absorption_percent": 10.3}, "ground_state": {"method": "r²SCAN+U", "program": "dft", "energy_above_hull_meV_per_atom": 76, "magnetic_order": "antiferromagnetic"}, "notes_on_the_results": {"notes": ["Every transition is moved up by 1.14 eV, which makes the least direct gap 2.58 eV, as in HSE06. The band gap in HSE06 is 2.45 eV, and without phonons nothing is absorbed between the two.", "The transition across r²SCAN+U's least direct gap is weak: its Kane energy 2|p|²/m is 0.75 eV, as a mean over polarisations. The first transition at that point whose mean Kane energy is 1 eV or more lies 0.62 eV higher.", "Some polarisation reaches 1 per μm at 2.58 eV, and at 2.92 eV all of them do, a spread of 0.34 eV. The first polarisation lies along b and the last at 45° from a, 90° apart.", "Up to 10 eV, the mean ε₂, smoothed by 0.1 eV, has a peak of 9.6 at 5.3 eV.", "The mean index rises by 0.3399 from 656 to 486 nm, for an Abbe number of 4.9, which doesn't count, since the crystal absorbs at or near those wavelengths.", "Sunlight (AM1.5G) offers 6.8 mA/cm² above the band gap of 2.45 eV, of which a film 500 nm thick on a mirror, with no reflection at its front, absorbs 5.2 by direct transitions. With only the radiative loss of a perfect absorber with that gap, a film's efficiency would be 10.3%."]}, "run_times": {"this_property": ["HSE06 single point with band energies (18 atoms, 36 k-points, bands at 6 k-points, spin-polarised): 34 s on 16 vCPUs (AMD EPYC).", "r²SCAN+U single point with independent-particle optics (18 atoms, 200 k-points, 100-point k-mesh for the optics, 155 bands, k·p interpolation between the k-points, spin-polarised): 65 s on 16 vCPUs (AMD EPYC).", "r²SCAN+U single point with independent-particle optics (18 atoms, 200 k-points, 1 k-point for the optics, 53 empty bands, spin-polarised): 41 s on 16 vCPUs (AMD EPYC).", "Together these used 37 vCPU-minutes."]}}